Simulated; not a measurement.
{"material": "amorphous SiO₂/largely crystalline HfO₂ with an oxide layer of 75% Tl and 25% Ti", "family": "dipole layers between amorphous silica and largely crystalline hafnia", "design": {"dopant": "Tl", "codopant": "Ti", "share": 25}, "added_cations_1e14_per_cm2": {"Ti": 1.81, "Tl": 5.44}, "method": "Learned potentials made this structure. NEP89 quenched the two films, and PET-MAD relaxed them, and then, with every mass set to 25 u, melted the middle of the stack at 5000 K, held it at 3200 K for 4.5 ps, cooled it to 1400 K in 9 ps and then to 100 K, and relaxed it. r²SCAN at 500 eV (PAW, Γ point, dipole correction) then relaxed it for up to 12 steps, towards 0.12 eV/Å. Atoms tagged 0 stayed where the potentials put them, and those tagged 2 moved as one body. The undoped stacks' and crystalline oxides' values were calculated beforehand in the DFT code, with the same PAW files. A threshold shift is the vacuum step of a blank, which is the same stack with a layer of HfO₂, less this stack's.", "check_against_measurements": "This method missed its check: for six elements, differences between mean shifts were 0.32 V off, where 0.25 was allowed and predicting no change gives 0.44. That supports a large change's direction, and not its size. The other quantities are unchecked. Measured with Ti alone, in other stacks: about +0.25 V for 1 nm of its oxide (Maeng et al., Applied Physics Letters 96, 082905, 2010). No measured shift was compared for Tl.", "limits": "There is no silicon channel, gate metal or fixed charge, and the layer was put at the interface by hand. The potentials have no explicit long-range electrostatics. PET-MAD's energies favour large dipoles more than r²SCAN's do, so it probably exaggerates differences between layers. The slab's free faces can set its gap. The melt's height is fixed by an assumed volume for each oxide, which the added thickness mostly repeats.", "note": "This is one small glass. Its step scatters from glass to glass by 0.6 to 1.2 V, depending on the layer, so only the mean of many is a prediction. A state's shares are as the DFT code divides it among the atoms, and another division would give other shares.", "zero_of_the_shifts": "The blank only adds HfO₂ to HfO₂, which should shift nothing, yet its vacuum step lies 0.26 ± 0.05 V from that of the stack with no layer, for an unknown cause. So the zero of these shifts is unsure by about that much, and those from the blank were mostly more negative than the measured ones.", "threshold_shift_of_all_cells_V": {"mean": -0.962, "standard_error": 0.072, "cells": 125, "mean_from_the_stack_with_no_layer": -0.69}, "r2SCAN": {"vacuum_step_hafnia_less_silica_eV": -0.992, "slab_gap_eV": 3.153, "highest_filled_state_shares": {"O": 0.73, "Si": 0.0, "Hf": 0.03, "Tl": 0.23, "Ti": 0.0}, "lowest_empty_state_shares": {"O": 0.21, "Si": 0.0, "Hf": 0.03, "Tl": 0.07, "Ti": 0.69}, "threshold_shift_V": -0.099, "largest_force_left_eV_per_angstrom": 0.071, "dopants": {"Ti": {"effective_coordination_number": 4.76, "oxygen_bond_angstrom": 1.888, "share_of_its_oxygens_on_Si": 0.22, "share_of_its_oxygens_on_Hf": 0.78}, "Tl": {"effective_coordination_number": 3.92, "oxygen_bond_angstrom": 2.683, "share_of_its_oxygens_on_Si": 0.5, "share_of_its_oxygens_on_Hf": 0.71}}, "Si_O_Si_bridges": 44, "oxygens_on_one_Si": 8, "O_O_bonds": 0}, "structure_from_the_learned_potentials": {"cell_angstrom": [10.5, 10.5, 29.0], "elements": "O O O Si O O Si Si O O O O O O Si O O Si Si O O O Si O O Si Si Si Si O O O Si Si O O O O O O O O O Si O Si O O O O O O Si Si Si O Si O Si O Si O O Si O Si Si O O O O O O O Hf Hf O O O Hf O O O Hf O Hf Hf O O O O Hf O Hf O O Hf O Hf O Hf O O Hf O Hf O O O O O O Hf O O O O Hf Hf Hf O O O O O Hf O Hf O O O Hf Hf Hf O O Hf O Hf O O O O O O Tl O Tl O Tl O Tl Ti O Ti Tl Tl O O", "tags": "010101000100110001111001111100000010100001110011001100111000000011110011212111122111122221111111211112222122122221112211222111121211211221221121111111111111111", "positions_angstrom": [[1.491, 1.993, 8.683], [2.51, 4.088, 10.364], [9.067, 2.102, 5.177], [4.799, 9.246, 11.53], [9.126, 8.83, 7.335], [9.396, 6.259, 11.631], [10.117, 4.784, 8.059], [3.852, 3.66, 6.346], [1.049, 8.034, 7.401], [4.914, 8.631, 10.032], [8.272, 7.332, 5.334], [5.706, 0.946, 7.904], [7.41, 2.17, 9.588], [0.299, 10.127, 8.886], [5.2, 6.271, 6.961], [8.322, 10.027, 5.139], [3.523, 3.583, 7.906], [0.753, 0.94, 9.676], [9.782, 4.707, 11.244], [0.421, 4.15, 12.199], [8.84, 8.898, 11.594], [2.605, 4.09, 5.434], [10.39, 8.672, 8.337], [1.805, 0.496, 10.842], [7.874, 5.68, 16.63], [8.482, 2.115, 10.819], [7.616, 9.904, 11.295], [8.181, 4.218, 16.006], [1.323, 4.971, 5.808], [8.034, 4.657, 5.531], [4.728, 7.453, 5.955], [4.507, 6.543, 8.408], [7.152, 0.854, 8.655], [3.943, 8.838, 6.251], [2.582, 7.54, 9.987], [4.949, 4.838, 6.256], [10.094, 4.701, 9.648], [9.481, 3.463, 7.355], [6.614, 1.457, 5.458], [8.233, 0.871, 7.436], [0.058, 4.29, 5.069], [7.352, 10.096, 9.679], [2.84, 2.22, 12.531], [3.854, 7.891, 9.059], [1.112, 4.947, 7.436], [1.286, 8.006, 5.789], [9.954, 1.658, 10.334], [3.787, 1.969, 9.955], [4.82, 10.1, 5.824], [6.773, 6.34, 7.222], [8.53, 3.619, 11.442], [10.03, 7.71, 9.569], [9.26, 3.594, 5.738], [5.319, 1.043, 6.314], [2.742, 3.005, 9.203], [3.588, 8.447, 12.264], [3.184, 1.265, 11.302], [9.29, 6.03, 7.419], [9.034, 8.709, 5.71], [0.013, 8.662, 5.061], [8.076, 6.075, 6.338], [2.578, 8.879, 5.4], [1.52, 6.485, 5.311], [8.101, 0.973, 5.813], [6.34, 9.235, 12.052], [2.339, 7.586, 11.612], [9.901, 7.749, 11.177], [0.829, 8.185, 11.825], [3.565, 8.89, 7.83], [4.25, 2.17, 5.918], [4.381, 0.277, 11.707], [7.961, 0.925, 11.831], [6.882, 5.38, 23.233], [4.735, 3.328, 15.553], [4.17, 5.617, 23.333], [3.732, 8.393, 19.538], [7.775, 10.14, 18.814], [7.8, 6.91, 18.909], [9.738, 4.18, 15.565], [4.287, 1.714, 23.372], [8.194, 0.265, 23.375], [2.384, 6.209, 12.356], [4.894, 6.857, 19.052], [1.099, 7.052, 18.245], [9.772, 3.378, 19.382], [6.952, 7.307, 22.546], [1.388, 3.573, 21.764], [5.248, 7.33, 23.766], [10.468, 3.497, 23.352], [4.75, 10.153, 19.168], [2.511, 8.549, 18.072], [2.475, 4.252, 12.581], [4.567, 4.561, 12.942], [8.864, 8.484, 19.367], [8.179, 1.359, 21.001], [1.266, 2.788, 17.068], [9.544, 9.087, 23.168], [2.491, 6.745, 20.2], [3.823, 5.059, 19.335], [9.893, 1.043, 18.466], [6.137, 10.226, 17.723], [8.01, 8.065, 23.939], [8.297, 6.19, 21.402], [9.16, 5.116, 22.926], [5.677, 1.963, 21.939], [0.917, 2.272, 18.897], [2.701, 2.123, 22.291], [4.88, 5.404, 21.518], [2.247, 0.901, 19.826], [2.316, 5.029, 22.77], [2.965, 0.006, 23.532], [8.469, 9.02, 21.458], [6.372, 3.885, 21.784], [7.501, 3.979, 20.114], [3.211, 9.371, 21.256], [2.094, 3.743, 19.902], [10.243, 6.776, 23.412], [4.16, 8.944, 23.002], [6.192, 6.451, 17.42], [4.166, 1.67, 19.597], [4.617, 3.664, 23.847], [5.478, 0.024, 23.492], [8.005, 3.304, 22.831], [1.056, 6.751, 16.126], [10.357, 5.442, 18.053], [9.136, 5.336, 19.657], [10.084, 8.49, 17.808], [9.371, 1.809, 22.709], [7.71, 3.081, 17.127], [0.192, 0.359, 23.32], [1.982, 4.162, 14.559], [8.231, 2.09, 19.076], [6.814, 0.124, 21.867], [1.15, 4.681, 16.316], [10.386, 7.241, 20.029], [2.863, 7.357, 23.228], [1.674, 0.227, 21.799], [5.893, 1.071, 16.326], [1.28, 6.834, 22.021], [5.785, 8.778, 21.599], [0.337, 1.811, 21.241], [0.009, 5.082, 21.336], [0.822, 8.803, 22.135], [6.029, 8.419, 17.005], [5.284, 6.114, 15.558], [9.378, 7.351, 15.237], [7.235, 4.093, 14.665], [3.042, 1.537, 15.258], [5.367, 4.597, 17.947], [5.442, 4.482, 10.51], [6.18, 1.745, 18.831], [10.484, 10.403, 16.443], [5.567, 2.761, 17.131], [3.858, 2.284, 17.824], [5.446, 4.628, 14.535], [10.211, 2.396, 13.878], [3.271, 7.855, 15.382], [4.653, 3.428, 20.288], [2.54, 5.428, 17.781]]}, "structure_after_r2SCAN": {"cell_angstrom": [10.5, 10.5, 29.0], "elements": "O O O Si O O Si Si O O O O O O Si O O Si Si O O O Si O O Si Si Si Si O O O Si Si O O O O O O O O O Si O Si O O O O O O Si Si Si O Si O Si O Si O O Si O Si Si O O O O O O O Hf Hf O O O Hf O O O Hf O Hf Hf O O O O Hf O Hf O O Hf O Hf O Hf O O Hf O Hf O O O O O O Hf O O O O Hf Hf Hf O O O O O Hf O Hf O O O Hf Hf Hf O O Hf O Hf O O O O O O Tl O Tl O Tl O Tl Ti O Ti Tl Tl O O", "tags": "010101000100110001111001111100000010100001110011001100111000000011110011212111122111122221111111211112222122122221112211222111121211211221221121111111111111111", "positions_angstrom": [[1.491, 1.993, 8.683], [2.515, 4.079, 10.327], [9.067, 2.102, 5.177], [4.837, 9.216, 11.516], [9.126, 8.83, 7.335], [9.399, 6.237, 11.617], [10.117, 4.784, 8.059], [3.852, 3.66, 6.346], [1.049, 8.034, 7.401], [4.937, 8.608, 10.017], [8.272, 7.332, 5.334], [5.706, 0.946, 7.904], [7.441, 2.16, 9.585], [0.263, 10.148, 8.827], [5.2, 6.271, 6.961], [8.322, 10.027, 5.139], [3.523, 3.583, 7.906], [0.765, 0.915, 9.652], [9.791, 4.681, 11.242], [0.443, 4.124, 12.171], [8.885, 8.894, 11.578], [2.605, 4.09, 5.434], [10.39, 8.672, 8.337], [1.864, 0.375, 10.726], [7.887, 5.086, 16.523], [8.506, 2.091, 10.824], [7.64, 9.88, 11.284], [8.195, 3.672, 15.795], [1.323, 4.971, 5.808], [8.034, 4.657, 5.531], [4.728, 7.453, 5.955], [4.507, 6.543, 8.408], [7.152, 0.854, 8.655], [3.943, 8.838, 6.251], [2.6, 7.512, 10.003], [4.949, 4.838, 6.256], [10.092, 4.694, 9.641], [9.481, 3.463, 7.355], [6.614, 1.457, 5.458], [8.233, 0.871, 7.436], [0.058, 4.29, 5.069], [7.357, 10.086, 9.67], [2.769, 2.11, 12.424], [3.855, 7.885, 9.061], [1.112, 4.947, 7.436], [1.286, 8.006, 5.789], [9.987, 1.626, 10.362], [3.799, 1.946, 9.896], [4.82, 10.1, 5.824], [6.773, 6.34, 7.222], [8.54, 3.598, 11.426], [10.071, 7.713, 9.577], [9.26, 3.594, 5.738], [5.319, 1.043, 6.314], [2.743, 2.989, 9.184], [3.615, 8.44, 12.254], [3.209, 1.188, 11.212], [9.29, 6.03, 7.419], [9.034, 8.709, 5.71], [0.013, 8.662, 5.061], [8.076, 6.075, 6.338], [2.578, 8.879, 5.4], [1.52, 6.485, 5.311], [8.101, 0.973, 5.813], [6.375, 9.186, 12.04], [2.383, 7.533, 11.634], [9.933, 7.722, 11.185], [0.862, 8.105, 11.859], [3.565, 8.89, 7.83], [4.25, 2.17, 5.918], [4.445, 0.258, 11.636], [7.967, 0.9, 11.821], [6.824, 4.803, 22.987], [4.802, 2.808, 15.286], [4.112, 5.04, 23.087], [3.781, 7.821, 19.344], [7.771, 9.575, 18.523], [7.786, 6.399, 18.683], [9.762, 3.666, 15.395], [4.228, 1.138, 23.126], [8.136, -0.311, 23.129], [2.493, 6.159, 12.39], [4.917, 6.249, 18.91], [1.11, 6.555, 18.091], [9.736, 2.816, 19.095], [6.893, 6.731, 22.301], [1.329, 2.996, 21.518], [5.19, 6.753, 23.52], [10.409, 2.92, 23.106], [4.784, 9.597, 19.024], [2.578, 7.99, 17.873], [2.509, 4.161, 12.495], [4.618, 4.298, 12.728], [8.856, 7.952, 19.155], [8.129, 0.77, 20.745], [1.277, 2.251, 16.811], [9.486, 8.511, 22.922], [2.472, 6.2, 19.978], [3.808, 4.488, 19.131], [9.884, 0.48, 18.188], [6.1, 9.669, 17.503], [7.952, 7.489, 23.694], [8.239, 5.613, 21.156], [9.102, 4.54, 22.681], [5.619, 1.387, 21.694], [0.894, 1.716, 18.63], [2.642, 1.547, 22.045], [4.822, 4.827, 21.272], [2.213, 0.343, 19.572], [2.257, 4.453, 22.524], [2.906, -0.571, 23.286], [8.411, 8.444, 21.212], [6.314, 3.309, 21.539], [7.473, 3.408, 19.874], [3.153, 8.8, 21.019], [2.054, 3.178, 19.665], [10.185, 6.2, 23.167], [4.101, 8.367, 22.756], [6.181, 5.881, 17.267], [4.143, 1.094, 19.361], [4.559, 3.088, 23.601], [5.42, -0.552, 23.247], [7.947, 2.727, 22.585], [1.037, 6.266, 15.97], [10.4, 4.918, 17.885], [9.096, 4.774, 19.415], [10.128, 7.99, 17.64], [9.313, 1.232, 22.463], [7.686, 2.485, 16.846], [0.134, -0.217, 23.074], [2.051, 3.862, 14.429], [8.214, 1.514, 18.824], [6.756, -0.453, 21.621], [1.161, 4.2, 16.178], [10.358, 6.699, 19.846], [2.805, 6.781, 22.982], [1.615, -0.349, 21.553], [5.826, 0.492, 16.089], [1.221, 6.258, 21.775], [5.726, 8.202, 21.353], [0.274, 1.242, 20.984], [-0.056, 4.496, 21.081], [0.763, 8.227, 21.89], [5.863, 7.847, 16.881], [5.339, 5.593, 15.375], [9.375, 6.802, 15.103], [7.292, 3.638, 14.422], [3.061, 1.085, 15.002], [5.341, 4.028, 17.715], [5.506, 4.413, 10.407], [6.16, 1.188, 18.577], [10.58, 9.819, 16.204], [5.568, 2.197, 16.886], [3.846, 1.708, 17.584], [5.505, 4.158, 14.324], [10.457, 2.003, 13.676], [3.277, 7.345, 15.218], [4.638, 2.853, 20.043], [2.557, 4.912, 17.578]]}, "run_times": ["melt and quench of 2 cells with the learned potential PET-MAD, 64 runs (159 atoms): 1,997 to 5,311 s each on 4 vCPUs (AMD EPYC, Intel Xeon).", "r²SCAN relaxation, 125 runs (159 atoms): 112 to 1,273 s each on 16 vCPUs (AMD EPYC, Intel Xeon).", "HSE06 single point, 4 runs (159 atoms): 459 to 720 s each on 16 vCPUs (AMD EPYC)."]}